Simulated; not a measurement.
{"step": "(CH3)3CNH* + O* → (CH3)3CN* + OH*", "face": "Mo(110)", "about": "Part of a network of reactions for the thermal atomic layer deposition of Mo on itself. The slab was cut from the crystal at rev-vdW-DF2's lattice (a = 3.149 Å), and is 6.7 Å thick, with its lowest 50% of atoms held. In rev-vdW-DF2's tests of this slab with Cl, CO and an adatom, a finer k-mesh than the energies' moved an energy of adsorption by up to 0.03 eV (1.5%), a wider cell (where the site was the same) by 0.02 eV (0.8%), and more held layers by 0.02 eV (0.9%), where the percentages are of those energies' mean size. ", "method": "Plane-wave PAW DFT in our DFT code. rev-vdW-DF2 made the structures and vibrations, from starts that learned potentials proposed, and r²SCAN+rVV10, optB88-vdW and RPBE are single points on those structures. optB88-vdW is close kin to rev-vdW-DF2, so their agreement shows little, and RPBE has no dispersion, so it binds large fragments too weakly. A star marks what is adsorbed. Each fragment is alone in its cell on a clean face, where a film that grows is crowded and rough. Energies are electronic, with no zero-point energy unless they say so. The slab is Mo64, with its lowest 32 atoms held, in a cell of 1.12 nm² by 25 Å, with a dipole correction. Its k-mesh is 2×2 shifted for structures and 3×3 for energies, which are extrapolated from a Gaussian smearing of 0.2 eV. Each energy had a search for lower electronic states. rev-vdW-DF2's also tested for a magnet, and the other methods have spin only where it found one. Wavenumbers are with the slab held still, so by the reduced mass the stretch of a bond to one of its atoms is too low, by up to about half where that atom is much the lighter. Reactants and products are each at their lowest found, and apart, from runs that aren't among those timed here. Atoms count as bonded within 1.22 times the sum of their covalent radii plus 0.1 Å, and hollows of different stacking aren't told apart.", "search": "The learned potential PET-MAD began 18 scans and 40 guesses with the bonds half made, and refined the lowest, which it also tried at 24 other places. Another learned potential climbed from 32 copies of the lowest tops. DFT tried 2 of the lowest paths, and a lower one may exist. Moves between sites and conformers are taken to be faster than the step. One calculator jumped between all these structures, which is the likely cause of any warning on its trajectory's energy.", "known_errors": ["Against 15 barriers of small molecules on Ru, Rh, Ir and NiAl, derived from measurements (three are those of functionals that match molecular beams, one of them RPBE), the mean absolute error was 0.41 eV (46% of the mean size) in rev-vdW-DF2, 0.50 (55%) in r²SCAN+rVV10, 0.35 (39%) in optB88-vdW and 0.16 (18%) in RPBE. On average rev-vdW-DF2 put the 7 from the gas 0.56 eV (77%) too low, the 5 splittings on the surface 0.29 eV (31%) too low and the 3 recombinations 0.28 eV (22%) too high. In rev-vdW-DF2, 29 differences between them of over 0.2 eV (0.87 on average) were 58% off, and 86% had the right sign. So rev-vdW-DF2 missed our pass mark (0.2 eV and 25%, with differences under 50% off and 85% right in sign). RPBE met it. Trends between faces are barely tested. No measured case had a halogen, a precursor or a large ligand, or was on Mo or a silicide.", "A random 162 steps were searched again on PET-MAD alone, about three times as hard and from another seed. In rev-vdW-DF2 its top was over 0.1 eV lower (about 14% of a typical barrier) in 24, and that much higher in 11. Only 10 of the lower ones were converged saddles that lead to the products, and those were at most 0.5 eV lower.", "As a test of the program alone, VASP made r²SCAN+rVV10 single points on the same structures for 1099 steps of smaller fragments without spin. Its barriers differed from our DFT code's by a mean 0.004 eV (0.6% of their mean size), and by at most 0.03."], "outcome": "The top is a saddle that was converged on DFT's forces, with a negative curvature along its mode. DFT relaxations from its two sides gave the structures before and after it. Those could stop at 0.05 eV/Å, so either may be a shelf and no true minimum.", "top_above_the_reactants_eV": {"rev-vdW-DF2": 0.94, "r²SCAN+rVV10": 0.95, "optB88-vdW": 0.97, "RPBE": 1.05, "range": "0.11 eV, 11% of their mean size (0.03 eV without RPBE)"}, "reaction_energy_eV": {"rev-vdW-DF2": 0.0, "r²SCAN+rVV10": -0.05, "optB88-vdW": -0.01, "RPBE": 0.06, "range": "0.11 eV, of values near zero (0.05 eV without RPBE)", "signs": "differ, but only by RPBE's"}, "rates": {"about": "By transition-state theory, at kT/h over the highest in free energy of the top and the two sides, with no tunnelling, diffusion or count of equivalent paths. Where two fragments meet, a constant is per site, and is to be multiplied by both coverages. The adsorbate's atoms vibrate harmonically on a rigid slab, with imaginary modes and those under 50 cm⁻¹ raised to that, which understates the entropy of what is loosely bound.", "°C": [200, 300, 400], "forward": {"rev-vdW-DF2_zero_point_change_to_the_top_eV": -0.14, "rev-vdW-DF2_prefactor_over_the_top_at_300_°C_per_s": "1.1e+13", "log10_rate_constant_per_s": {"rev-vdW-DF2": [4.5, 6.0, 7.1], "r²SCAN+rVV10": [4.3, 5.9, 7.0], "optB88-vdW": [4.1, 5.7, 6.8], "RPBE": [3.2, 5.0, 6.2], "range": [1.3, 1.0, 0.9], "range_without_RPBE": [0.4, 0.3, 0.3]}}, "backward": {"rev-vdW-DF2_zero_point_change_to_the_top_eV": -0.12, "rev-vdW-DF2_prefactor_over_the_top_at_300_°C_per_s": "4.1e+12", "log10_rate_constant_per_s": {"rev-vdW-DF2": [3.9, 5.4, 6.5], "r²SCAN+rVV10": [3.3, 4.9, 6.1], "optB88-vdW": [3.4, 5.0, 6.2], "RPBE": [3.4, 5.0, 6.1], "range": [0.6, 0.5, 0.4], "range_without_RPBE": [0.6, 0.5, 0.4]}}}, "in_rev-vdW-DF2": {"apart": {"(CH3)3CNH*": "N to 2 Mo", "O*": "O to 3 Mo", "(CH3)3CN*": "N to 3 Mo", "OH*": "O to 3 Mo"}, "along_the_path": {"before": {"eV_against_the_top_on_the_structures_mesh": -0.59, "parting_N14–H15_Å": 1.05, "forming_H15–O16_Å": 2.08, "bonded": "N to 3 Mo; H to 1 Mo; O to 3 Mo"}, "top": {"eV_against_the_top_on_the_structures_mesh": 0.0, "parting_N14–H15_Å": 1.39, "forming_H15–O16_Å": 1.22, "bonded": "N to 3 Mo; H to 1 Mo; O to 3 Mo"}, "after": {"eV_against_the_top_on_the_structures_mesh": -0.86, "parting_N14–H15_Å": 3.39, "forming_H15–O16_Å": 0.97, "bonded": "N to 3 Mo; O to 3 Mo"}}, "at_the_top": {"bonds_to_the_slab_Å": {"N14–Mo(s)": [2.13, 2.17, 2.31], "H15–Mo(s)": [2.01], "O16–Mo(s)": [2.1, 2.13, 2.23]}, "own_bonds_Å": {"C1–C5": 1.53, "C5–C6": 1.53, "C5–C10": 1.54, "C5–N14": 1.51, "H15–O16": 1.22}, "bader_charge_e": -1.59, "bader_charges_e": {"C1": 0.01, "C5": 0.32, "C6": -0.0, "C10": 0.01, "N14": -1.25, "O16": -1.15}, "work_function_eV": {"clean": 4.84, "with_it": 4.22}, "d_band_centre_of_the_bonded_atoms_when_clean_eV": -0.21, "largest_move_of_a_slab_atom_Å": 0.17, "wavenumbers_cm-1": "1386i 36 64 79 189 207 225 246 287 312 316 336 365 399 456 493 512 575 758 859 895 902 928 956 1004 1015 1143 1198 1208 1332 1346 1371 1394 1416 1421 1438 1441 1449 1550 2857 2915 2924 2929 2984 2994 3001 3006 3013", "structure_Å": "C1 0.00 0.00 3.55; H2 0.55 0.81 3.04; H3 -1.08 0.19 3.43; H4 0.24 0.04 4.62; C5 0.39 -1.37 2.97; C6 1.89 -1.59 3.13; H7 2.19 -2.57 2.70; H8 2.47 -0.79 2.64; H9 2.17 -1.60 4.20; C10 -0.38 -2.49 3.69; H11 -0.14 -3.47 3.24; H12 -0.10 -2.51 4.75; H13 -1.47 -2.34 3.62; N14 0.02 -1.40 1.50; H15 -1.36 -1.43 1.65; O16 -2.54 -1.33 1.36; Mo(s) -1.11 -0.23 0.05; Mo(s) -0.04 -2.99 0.08; Mo(s) 1.56 -0.41 0.09; Mo(s) -3.87 -0.31 0.05; Mo(s) -2.86 -2.94 0.06"}}, "run_times": ["a search for a fragment's poses with the learned potential PET-MAD (79 atoms): 316 s on 16 vCPUs (AMD EPYC).", "a search for a step's saddles with the learned potential PET-MAD (80 atoms): 422 s on 16 vCPUs (AMD EPYC).", "rev-vdW-DF2 search for a saddle and its ends in our DFT code, with the learned potential PET-MAD choosing the steps (80 atoms): 572 s on 16 vCPUs (AMD EPYC).", "rev-vdW-DF2 relaxation of a slab in our DFT code (64 atoms): 29 s on 16 vCPUs (AMD EPYC).", "rev-vdW-DF2 single point on a slab in our DFT code, with a search for lower electronic states, 3 runs (64 to 80 atoms): 20 to 303 s each on 16 vCPUs (AMD EPYC).", "r²SCAN+rVV10 single point on a slab in our DFT code, with a search for lower electronic states, 2 runs (64 to 80 atoms): 166 to 169 s each on 16 vCPUs (AMD EPYC).", "optB88-vdW single point on a slab in our DFT code, with a search for lower electronic states, 2 runs (64 to 80 atoms): 41 to 60 s each on 16 vCPUs (AMD EPYC).", "RPBE single point on a slab in our DFT code, with a search for lower electronic states, 2 runs (64 to 80 atoms): 44 to 45 s each on 16 vCPUs (AMD EPYC).", "searches for saddles and their ends with a learned potential, and not DFT (80 atoms): 17 s on one shared H100.", "rev-vdW-DF2 force constants of an adsorbate by finite differences in our DFT code, 3 runs (80 atoms): 428 to 655 s each on 16 vCPUs (AMD EPYC)."]}